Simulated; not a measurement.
{"formula": "RbNaCd2Sb2", "space_group": "P-3m1", "property": "effective masses", "method": {"name": "r²SCAN+rVV10 without spin–orbit coupling or phonons, as the bare bands' conductivity masses, averaged over each edge's carriers at 300 K", "program": "The DFT code and BoltzTraP2 26.3.1", "known_error": "Our tests don't cover masses that fail their checks, or that are from a gap under 0.1 eV."}, "caution": "Some of these results are doubtful; see the notes after them.", "values": {"electron_mass_mₑ": null, "hole_mass_mₑ": null}, "structure": {"cell": {"a": 4.839, "c": 9.008}, "sites": [["Rb", "1a", 0, 0, 0], ["Na", "1b", 0, 0, 0.5], ["Cd", "2d", "1/3", "2/3", 0.3437], ["Sb", "2d", "1/3", "2/3", 0.7212]], "relaxed_in": "r²SCAN+rVV10", "starting_structure": "a calculated one from the Alexandria database"}, "ground_state": {"method": "r²SCAN+rVV10", "program": "dft", "energy_above_hull_meV_per_atom": 18, "magnetic_order": "none"}, "notes_on_the_results": {"notes": ["Carrier masses, by BoltzTraP2 on the DFT code's bands in r²SCAN+rVV10 without spin–orbit coupling, whose gap is 0.10 eV. They are averaged over the carriers in all of a band edge's valleys at 300 K, with one relaxation time. Below, k is in the reciprocal axes of the conventional cell. The figures in these notes are only a guide, and aren't given as values.", "Electrons, whose edge lies at a point near k = (0, 0, 0.21): 0.048 mₑ in the ab plane and 14.1 along c, with a harmonic mean of 0.071. Their density-of-states mass, with all bands and valleys, is 0.29 mₑ. At the edge's own wavevector, the next band lies 1.00 eV higher. Among the states within 0.1 eV of the edge, that vertical distance falls to about 0.67 eV.", "Holes, whose edge lies at Γ: 0.28 mₑ in the ab plane and 1.90 along c, with a harmonic mean of 0.40. Their density-of-states mass, with all bands and valleys, is 0.82 mₑ. Two bands meet at the edge, to within 5 meV.", "With a gap under 0.1 eV the masses are unsure, since a slight error in the levels could close it, or change a light mass greatly.", "The remaining notes are on the crystal's structure and ground state.", "In r²SCAN+rVV10, a gap as narrow as this crystal's is often half the real one, or less."]}, "run_times": {"this_property": ["r²SCAN+rVV10 single point with band energies, 2 runs (6 atoms, 288 k-points): 8 s (bands at 44 k-points) and 8 s (bands at 1 k-point) on 4 vCPUs.", "r²SCAN+rVV10 single point with band energies, 5 runs (6 atoms, 288 k-points): from 8 s (bands at 160 k-points) to 10 s (bands at 320 k-points) on 16 vCPUs (Intel Xeon), summing to 47 s.", "BoltzTraP2, band interpolation and Boltzmann transport (6 atoms, 4 bands, 430 irreducible k-points): 25 s on 4 vCPUs (Intel Xeon).", "Together these used 15 vCPU-minutes."]}}